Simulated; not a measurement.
{"series": "Ions by the loss of NH2 from Ga(NH2)X, in the gas", "what_changes": "the ligand X", "about": "These values are gathered from the members' own records, and the series may have further members that aren't given here. A pair of members is compared in the methods that have both. The methods disagree on it if two put it in opposite orders, each by more than any stated margin, and it's otherwise too close to tell if one is within that margin. Signs are counted likewise. A percentage is null where the mean size is within the margin. Agreement between methods doesn't show that they're right.", "quantities": [{"quantity": "the threshold at 0 K of dissociative attachment, with the electron on what is lost, in eV", "methods_and_checks": ["A threshold is the least energy that an electron has to bring for the parts at rest, with no barrier or resonance calculated, and a negative one means that the step gives out energy. Single points in PySCF, in a triple-zeta basis with diffuse functions (quadruple zeta for CCSD(T)), on ωB97X-D3(BJ) structures, with a shared spin–orbit shift and, unless the value is vertical, zero-point energy. A member may never have been made. Each ion has the lowest form that any start reached. Other isomers weren't searched for, and may lie lower. Thresholds of attachment aren't checked against measurements."], "members": [{"member": "e⁻ + GaH(NH2) → GaH + NH2⁻ (X = H)", "ωB97M-V": 1.44, "PBE0-D3(BJ)": 1.65, "r²SCAN-D4": 1.74, "B2GP-PLYP-D3(BJ)": 1.57, "CCSD(T)": 1.44}, {"member": "e⁻ + GaMe(NH2) → GaMe + NH2⁻ (X = Me)", "ωB97M-V": 1.38, "PBE0-D3(BJ)": 1.58, "r²SCAN-D4": 1.65, "B2GP-PLYP-D3(BJ)": 1.49, "CCSD(T)": 1.38}, {"member": "e⁻ + GaF(NH2) → GaF + NH2⁻ (X = F)", "ωB97M-V": 0.45, "PBE0-D3(BJ)": 0.68, "r²SCAN-D4": 0.73, "B2GP-PLYP-D3(BJ)": 0.57, "CCSD(T)": 0.47}, {"member": "e⁻ + GaCl(NH2) → GaCl + NH2⁻ (X = Cl)", "ωB97M-V": 0.62, "PBE0-D3(BJ)": 0.82, "r²SCAN-D4": 0.88, "B2GP-PLYP-D3(BJ)": 0.72, "CCSD(T)": 0.64}, {"member": "e⁻ + Ga(NH2)2 → Ga(NH2) + NH2⁻ (X = NH2, amido)", "ωB97M-V": 0.89, "PBE0-D3(BJ)": 1.1, "r²SCAN-D4": 1.14, "B2GP-PLYP-D3(BJ)": 0.99, "CCSD(T)": 0.9}], "agreement": {"margin": 0.05, "all methods": {"on_each_member's_sign": {"agree": 5, "disagree": 0}, "on_each_pair's_order": {"agree": 10, "disagree": 0}}, "PBE0-D3(BJ) against ωB97M-V": {"on_each_member's_sign": {"agree": 5, "disagree": 0}, "on_each_pair's_order": {"agree": 10, "disagree": 0}, "mean_difference": 0.21, "mean_absolute_difference_as_percent_of_the_mean_size": 22.0, "mean_absolute_difference_in_changes_between_members_as_percent_of_their_mean_size": 2.6}, "r²SCAN-D4 against ωB97M-V": {"on_each_member's_sign": {"agree": 5, "disagree": 0}, "on_each_pair's_order": {"agree": 10, "disagree": 0}, "mean_difference": 0.272, "mean_absolute_difference_as_percent_of_the_mean_size": 28.5, "mean_absolute_difference_in_changes_between_members_as_percent_of_their_mean_size": 4.4}, "B2GP-PLYP-D3(BJ) against ωB97M-V": {"on_each_member's_sign": {"agree": 5, "disagree": 0}, "on_each_pair's_order": {"agree": 10, "disagree": 0}, "mean_difference": 0.112, "mean_absolute_difference_as_percent_of_the_mean_size": 11.7, "mean_absolute_difference_in_changes_between_members_as_percent_of_their_mean_size": 2.9}, "CCSD(T) against ωB97M-V": {"on_each_member's_sign": {"agree": 5, "disagree": 0}, "on_each_pair's_order": {"agree": 10, "disagree": 0}, "mean_difference": 0.01, "mean_absolute_difference_as_percent_of_the_mean_size": 1.0, "mean_absolute_difference_in_changes_between_members_as_percent_of_their_mean_size": 2.2}}}, {"quantity": "the threshold at 0 K of dissociative ionisation, in eV", "methods_and_checks": ["A threshold is the least energy that an electron has to bring for the parts at rest, with no barrier or resonance calculated, and a negative one means that the step gives out energy. Single points in PySCF, in a triple-zeta basis with diffuse functions (quadruple zeta for CCSD(T)), on ωB97X-D3(BJ) structures, with a shared spin–orbit shift and, unless the value is vertical, zero-point energy. A member may never have been made. Each ion has the lowest form that any start reached. Other isomers weren't searched for, and may lie lower. The check that follows covers only the members that are marked as within it. On 16 measured thresholds of dissociative ionisation (of halomethanes, three hydrides and three carbonyls), ωB97M-V is off by a mean of 0.25 eV (2.1%), which passes the limit of 3% that was set beforehand, as do its trends."], "members": [{"member": "e⁻ + GaH(NH2) → GaH⁺ + NH2 + 2 e⁻ (X = H)", "ωB97M-V": 10.56, "PBE0-D3(BJ)": 10.55, "r²SCAN-D4": 10.62, "B2GP-PLYP-D3(BJ)": 10.57, "CCSD(T)": 10.66}, {"member": "e⁻ + GaMe(NH2) → GaMe⁺ + NH2 + 2 e⁻ (X = Me)", "ωB97M-V": 9.87, "PBE0-D3(BJ)": 9.84, "r²SCAN-D4": 9.9, "B2GP-PLYP-D3(BJ)": 9.89, "CCSD(T)": 9.99}, {"member": "e⁻ + GaF(NH2) → GaF⁺ + NH2 + 2 e⁻ (X = F)", "ωB97M-V": 11.75, "PBE0-D3(BJ)": 11.7, "r²SCAN-D4": 11.74, "B2GP-PLYP-D3(BJ)": 11.73, "CCSD(T)": 11.81}, {"member": "e⁻ + GaCl(NH2) → GaCl⁺ + NH2 + 2 e⁻ (X = Cl)", "ωB97M-V": 11.22, "PBE0-D3(BJ)": 11.18, "r²SCAN-D4": 11.24, "B2GP-PLYP-D3(BJ)": 11.21, "CCSD(T)": 11.3}, {"member": "e⁻ + Ga(NH2)2 → Ga(NH2)⁺ + NH2 + 2 e⁻ (X = NH2, amido)", "ωB97M-V": 10.06, "PBE0-D3(BJ)": 10.08, "r²SCAN-D4": 10.2, "B2GP-PLYP-D3(BJ)": 10.15, "CCSD(T)": 10.22}], "agreement": {"margin": 0.05, "all methods": {"on_each_member's_sign": {"agree": 5, "disagree": 0}, "on_each_pair's_order": {"agree": 10, "disagree": 0}}, "PBE0-D3(BJ) against ωB97M-V": {"on_each_member's_sign": {"agree": 5, "disagree": 0}, "on_each_pair's_order": {"agree": 10, "disagree": 0}, "mean_difference": -0.022, "mean_absolute_difference_as_percent_of_the_mean_size": 0.3, "mean_absolute_difference_in_changes_between_members_as_percent_of_their_mean_size": 3.5}, "r²SCAN-D4 against ωB97M-V": {"on_each_member's_sign": {"agree": 5, "disagree": 0}, "on_each_pair's_order": {"agree": 10, "disagree": 0}, "mean_difference": 0.048, "mean_absolute_difference_as_percent_of_the_mean_size": 0.5, "mean_absolute_difference_in_changes_between_members_as_percent_of_their_mean_size": 6.9}, "B2GP-PLYP-D3(BJ) against ωB97M-V": {"on_each_member's_sign": {"agree": 5, "disagree": 0}, "on_each_pair's_order": {"agree": 10, "disagree": 0}, "mean_difference": 0.018, "mean_absolute_difference_as_percent_of_the_mean_size": 0.3, "mean_absolute_difference_in_changes_between_members_as_percent_of_their_mean_size": 5.1}, "CCSD(T) against ωB97M-V": {"on_each_member's_sign": {"agree": 5, "disagree": 0}, "on_each_pair's_order": {"agree": 10, "disagree": 0}, "mean_difference": 0.104, "mean_absolute_difference_as_percent_of_the_mean_size": 1.0, "mean_absolute_difference_in_changes_between_members_as_percent_of_their_mean_size": 4.9}}}, {"quantity": "the threshold at 0 K of dissociative attachment, with the electron on what remains, in eV", "methods_and_checks": ["A threshold is the least energy that an electron has to bring for the parts at rest, with no barrier or resonance calculated, and a negative one means that the step gives out energy. Single points in PySCF, in a triple-zeta basis with diffuse functions (quadruple zeta for CCSD(T)), on ωB97X-D3(BJ) structures, with a shared spin–orbit shift and, unless the value is vertical, zero-point energy. A member may never have been made. Each ion has the lowest form that any start reached. Other isomers weren't searched for, and may lie lower. Thresholds of attachment aren't checked against measurements."], "members": [{"member": "e⁻ + GaH(NH2) → GaH⁻ + NH2 (X = H)", "ωB97M-V": 2.06, "PBE0-D3(BJ)": 1.99, "r²SCAN-D4": 1.97, "B2GP-PLYP-D3(BJ)": 2.15, "CCSD(T)": 2.05}, {"member": "e⁻ + GaCl(NH2) → GaCl⁻ + NH2 (X = Cl)", "ωB97M-V": 1.14, "PBE0-D3(BJ)": 1.09, "r²SCAN-D4": 1.09, "B2GP-PLYP-D3(BJ)": 1.21, "CCSD(T)": 1.17}], "agreement": {"margin": 0.05, "all methods": {"on_each_member's_sign": {"agree": 2, "disagree": 0}, "on_each_pair's_order": {"agree": 1, "disagree": 0}}, "PBE0-D3(BJ) against ωB97M-V": {"on_each_member's_sign": {"agree": 2, "disagree": 0}, "on_each_pair's_order": {"agree": 1, "disagree": 0}, "mean_difference": -0.06, "mean_absolute_difference_as_percent_of_the_mean_size": 3.7, "mean_absolute_difference_in_changes_between_members_as_percent_of_their_mean_size": 2.2}, "r²SCAN-D4 against ωB97M-V": {"on_each_member's_sign": {"agree": 2, "disagree": 0}, "on_each_pair's_order": {"agree": 1, "disagree": 0}, "mean_difference": -0.07, "mean_absolute_difference_as_percent_of_the_mean_size": 4.4, "mean_absolute_difference_in_changes_between_members_as_percent_of_their_mean_size": 4.3}, "B2GP-PLYP-D3(BJ) against ωB97M-V": {"on_each_member's_sign": {"agree": 2, "disagree": 0}, "on_each_pair's_order": {"agree": 1, "disagree": 0}, "mean_difference": 0.08, "mean_absolute_difference_as_percent_of_the_mean_size": 5.0, "mean_absolute_difference_in_changes_between_members_as_percent_of_their_mean_size": 2.2}, "CCSD(T) against ωB97M-V": {"on_each_member's_sign": {"agree": 2, "disagree": 0}, "on_each_pair's_order": {"agree": 1, "disagree": 0}, "mean_difference": 0.01, "mean_absolute_difference_as_percent_of_the_mean_size": 1.3, "mean_absolute_difference_in_changes_between_members_as_percent_of_their_mean_size": 4.3}}}]}